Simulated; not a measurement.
{"formula": "HfSnS3", "space_group": "Pnma", "property": "point defect", "of": {"defect": "Sn on S's site", "site": ["S", "4c", 0.1723, 0.25, 0.4942]}, "method": {"name": "HSE06 supercell at one k-point, with the atoms held where r²SCAN+rVV10 left them after a search in PBEsol, and corrected for its size", "program": "VASP 6.6.1, with our DFT code for the band gap and the permittivities, and pydefect 0.10.1 for the correction"}, "notes": ["Charges from +4 to −2 were calculated, in a supercell of 60 atoms whose images lie 9.9 Å apart. There, at one mean-value k-point, away from Γ, VASP relaxed 26 defect structures with PBEsol, and then, with r²SCAN+rVV10, the best at each charge that the defect held. A relaxation stops, often at its first step in the second functional, once it is predicted to gain under 4 meV more in the first or 8 meV in the second, and that gain is counted. One that runs out of steps may have up to 50 meV left. The size correction (after Kumagai and Oba) uses a static permittivity of 15 to 28 by axis. Of three sites it is on the one that is lowest at a charge of −2, by 0.06 and 1.20 eV in PBEsol. Its other charges were started only there, and on another site its levels may differ.", "VASP then ran HSE06 on seven of the defect's structures and on the perfect cell, with the atoms held. Those are the states that were stable in r²SCAN or might become so, and the hybrid hasn't tested any other charge. The valence-band top is the perfect cell's highest level, moved by r²SCAN's step from its k-point to the true top, and the gap of 1.7 eV is HSE06's by our DFT code. These values leave out spin–orbit coupling, which hardly changes the ground state's gap.", "The remaining notes are on the crystal's structure and ground state.", "The gap in r²SCAN+rVV10 is typically 20 to 30% too narrow, by our tests."], "caution": "Some of these results are doubtful; see the notes after them.", "structure": {"cell": {"a": 9.232, "b": 3.694, "c": 13.888}, "sites": [["Hf", "4c", 0.1604, 0.25, 0.0498], ["Sn", "4c", 0.0439, 0.25, 0.6712], ["S", "4c", 0.0142, 0.25, 0.8933], ["S", "4c", 0.1723, 0.25, 0.4942], ["S", "4c", 0.2691, 0.25, 0.2158]], "relaxed_in": "r²SCAN+rVV10", "starting_structure": "a measured one from the Crystallography Open Database"}, "values": {"host_band_gap_eV": 1.67, "stable_charges": [4, 3, 2, 1, 0, -1, -2], "further_charges_may_be_stable": true, "transition_levels": [{"charges": "+4/+3", "above_valence_band_eV": 0.63, "below_conduction_band_eV": 1.04}, {"charges": "+3/+2", "above_valence_band_eV": 0.67, "below_conduction_band_eV": 1.0}, {"charges": "+2/+1", "above_valence_band_eV": 0.94, "below_conduction_band_eV": 0.73}, {"charges": "+1/0", "above_valence_band_eV": 1.08, "below_conduction_band_eV": 0.59}, {"charges": "0/-1", "above_valence_band_eV": 1.13, "below_conduction_band_eV": 0.54}, {"charges": "-1/-2", "above_valence_band_eV": 1.34, "below_conduction_band_eV": 0.33}]}, "ground_state": {"method": "r²SCAN+rVV10", "program": "our DFT code", "energy_above_hull_meV_per_atom": 0, "magnetic_order": "none"}, "notes_on_the_results": {"notes": ["As the Fermi level rises through the gap, the defect's charge goes from +4 to +3, then +2, then +1, then 0, then −1, then −2. (+4/+3) lies 0.63 eV above the valence-band top and 1.04 eV below the conduction-band bottom. (+3/+2) lies 0.67 eV above the valence-band top and 1.00 eV below the conduction-band bottom. (+2/+1) lies 0.94 eV above the valence-band top and 0.73 eV below the conduction-band bottom. (+1/0) lies 1.08 eV above the valence-band top and 0.59 eV below the conduction-band bottom. (0/−1) lies 1.13 eV above the valence-band top and 0.54 eV below the conduction-band bottom. (−1/−2) lies 1.34 eV above the valence-band top and 0.33 eV below the conduction-band bottom.", "Counting from the valence-band top, the study from r²SCAN+rVV10's energies, in the same gap, has (+4/+3) at 0.53 eV; (+3/+2) at 0.64 eV; (+2/+1) at 0.85 eV; (+1/−1) at 1.04 eV; (−1/−2) at 1.29 eV.", "At a charge of −2, it has 2 Hf at 2.84 Å, 3 Sn at 2.96 to 3.01 Å and 1 S at 3.42 Å, where S had 2 Hf at 2.53 Å and 1 Sn at 2.73 Å, and lies 0.6 Å off the site. At a charge of −1, with one unpaired electron and 52% of the atoms' spin on two Sn, it has 2 Hf at 2.96 Å, 3 Sn at 3.01 to 3.05 Å and 2 S at 3.45 to 3.59 Å, where S had 2 Hf at 2.53 Å, 1 Sn at 2.73 Å and 1 S at 3.71 Å, and lies 0.6 Å off the site. At a charge of 0, it has 3 S at 2.88 to 3.46 Å, 2 Sn at 3.00 Å and 2 Hf at 3.05 Å, where S had 2 Hf at 2.53 Å and 1 Sn at 2.73 Å (of which 1 Sn is now 4.20 Å away), and lies 1.0 Å off the site. At a charge of +1, with one unpaired electron and 50% of the atoms' spin on one Sn and one Hf, it has 1 S at 2.73 Å, 2 Sn at 3.01 to 3.05 Å and 2 Hf at 3.16 to 3.21 Å, where S had 2 Hf at 2.53 Å and 1 Sn at 2.73 Å (of which 1 Sn is now 4.36 Å away), and lies 1.2 Å off the site. At a charge of +2, it has 1 S at 2.60 Å and 2 Sn at 2.91 to 3.05 Å, where S had 2 Hf at 2.53 Å and 1 Sn at 2.73 Å (of which 2 Hf are now 3.21 to 3.58 Å away and 1 Sn is now 4.54 Å away), and lies 1.4 Å off the site.", "No charge more positive than +4 was calculated, though it may reach one, so a level may be missing. Only the nearest neighbours are listed, so longer bonds may be left out.", "In r²SCAN another spin lay about as low at a charge of +2. The hybrid wasn't run with that spin, so such a charge may be more stable than it seems here.", "The charges +3, +1, 0 and −1 are stable by 0.11 eV at most, which is within this method's error, so they may not all be stable."], "on_the_method": {"known_error": "This sort of defect wasn't checked systematically, but donors' levels deeper than 0.1 eV were 0.3 eV from measured ones on average, and anion vacancies' 0.5 eV."}}, "run_times": {"this_property": ["Our DFT code, r²SCAN single point, 2 runs (20 atoms): 7 s (20 k-points) and 30 s (84 k-points) on 4 vCPUs (AMD EPYC).", "Our DFT code, r²SCAN single point with band energies, 2 runs (20 atoms, 20 k-points): 11 s (bands at 20 k-points) and 14 s (bands at 92 k-points) on 16 vCPUs (AMD EPYC).", "Our DFT code, HSE06 single point with band energies (20 atoms, 32 k-points, bands at 4 k-points): 3.8 min on 32 vCPUs (AMD EPYC).", "Our DFT code, r²SCAN single point with band energies (20 atoms, 48 k-points, bands at 4 k-points): 32 s on 4 vCPUs (AMD EPYC).", "Our DFT code, r²SCAN DFPT Γ-point phonons, permittivity and Born charges with their ground state (20 atoms, 60 k-points, further k-points of its own for the field's response): 3.5 min on 16 vCPUs (AMD EPYC).", "pydefect, finite-size charge corrections, 34 runs: 2 to 4 s each on 4 vCPUs, summing to 79 s.", "Its runs, timed or not, include those on the perfect crystal, and the semilocal search for the defect's structures."]}}